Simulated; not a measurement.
{"formula": "Ag2HgSnS4", "space_group": "I-42m", "property": "a calculation that gave no result", "of": {"calculation": "the electrons' response", "settings": {"functional": "hse06"}}, "method": {"name": "the electrons' response in HSE06, for the crystal as relaxed in r²SCAN+rVV10", "program": "dft"}, "notes": ["The remaining notes are on the crystal's structure and ground state.", "The ground state's two gaps alone don't show whether spin–orbit coupling has inverted the bands.", "r²SCAN+rVV10 puts Cu's and Ag's filled d levels too high, so such a compound's gap is typically 0.6 to 1.1 eV too narrow, and can close."], "structure": {"cell": {"a": 5.721, "c": 11.885}, "sites": [["Ag", "4d", 0, 0.5, 0.25], ["Hg", "2a", 0, 0, 0], ["Sn", "2b", 0, 0, 0.5], ["S", "8i", 0.2385, 0.2385, 0.3772]], "relaxed_in": "r²SCAN+rVV10", "starting_structure": "a calculated one from the Alexandria database"}, "ground_state": {"method": "r²SCAN+rVV10", "program": "dft", "energy_above_hull_meV_per_atom": 21, "magnetic_order": "none"}, "notes_on_the_results": {"notes": ["The electrons, or their response, did not reach self-consistency."]}, "run_times": {"this_calculation": ["HSE06 single point (8 atoms, 75 k-points): 44 s on 16 vCPUs (Intel Xeon).", "HSE06 DFPT permittivity and Born charges with their ground state, with its SCF unconverged, 2 runs (8 atoms, 75 k-points): 18 to 21 s each on 16 vCPUs (AMD EPYC).", "Together these used 22 vCPU-minutes."]}}